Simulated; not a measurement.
{"formula": "Ag3AsS3", "space_group": "R3c", "property": "elastic stiffness", "method": {"name": "r²SCAN, from the stresses under small strains with the atoms relaxed, at 0 K", "program": "dft", "known_error": "In our tests of r²SCAN on semiconductors and insulators without moments, the bulk modulus was typically 6% from the measured one (167 crystals), and the shear modulus 4%, mostly too high (57)."}, "notes": ["The remaining notes are on the crystal's structure and ground state.", "r²SCAN puts Cu's and Ag's filled d levels too high, so such a compound's gap is typically 0.6 to 1.1 eV too narrow, and can close."], "caution": "Some of these results are doubtful; see the notes after them.", "structure": {"cell": {"a": 10.733, "c": 9.138}, "sites": [["Ag", "18b", 0.0374, 0.4135, 0], ["As", "6a", 0, 0, 0.1167], ["S", "18b", 0.2155, 0.0996, 0.9971]], "relaxed_in": "r²SCAN", "starting_structure": "a measured one from the Crystallography Open Database"}, "values": {"bulk_modulus_GPa": null, "shear_modulus_GPa": null, "young_modulus_GPa": null, "poisson_ratio": null, "elastically_stable": null, "elastic_constants_GPa": null, "density_g_per_cm3": 5.41}, "measured": ["The measured hardness is 1.01 GPa, a Vickers hardness, under 0.2 N, on the basal face, by microhardness testing, on a single crystal (Sveshnikova et al., 1971).", "A hardness depends on the load, and on the sample's defects and grain size.", "Measured: density 5.57 g/cm³ (proustite, 298 K).", "Measured: density 5.57 g/cm³ (proustite).", "Measured: density 5.6 g/cm³ (proustite, specific gravity, rounded)."], "ground_state": {"method": "r²SCAN", "program": "dft", "energy_above_hull_meV_per_atom": 0, "magnetic_order": "none"}, "notes_on_the_results": {"notes": ["A strain of about 1% moves atoms by up to 0.17 Å, too far for the stresses to be taken as linear in it, so there are no reliable elastic constants. The crystal is very soft along that motion, or unstable. Atoms of the site Ag move furthest, one of them roughly along a, under the strain ε₃ = −1%, ε₄ = −0.8%, ε₅ = +1.3% (x along a and y in the plane of a and b).", "A linear fit to the stresses all the same gives, in GPa, C₁₁ = 41.3, C₁₂ = 42.0, C₁₃ = 29.1, C₃₃ = 30.2, C₄₄ = −0.5, C₁₄ = −12.6 (atoms relaxed under strains of about 1%, x along a and y in the plane of a and b). By those the crystal would be mechanically unstable. These numbers may be far off, and don't count as results."]}, "run_times": {"this_property": ["r²SCAN relaxation in a fixed cell for the elastic constants, 4 runs (14 atoms, 80 k-points): from 38 s (8 steps) to 50 s (7 steps) on 16 vCPUs (AMD EPYC), summing to 2.8 min."]}}